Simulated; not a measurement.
{"formula": "SrAcZn2", "space_group": "Fm-3m", "property": "relaxed structure and formation energy", "method": {"name": "r²SCAN", "program": "dft", "known_error": "On alloys and other crystals with few anions or none in our tests, it missed measured formation enthalpies by 0.05 eV per atom and volumes by 1.5% on average."}, "notes": ["A learned potential took the relaxation's first steps, and DFT finished it. No distortion of lower symmetry was looked for, except any that an order of spins or orbitals brings, so the crystal may be unstable against one.", "The values with spin–orbit coupling rest on a further run, with no atom moved. All the others leave it out.", "The hull is built from a list of measured and predicted phases of these elements, in the same method. Most of those were relaxed by a learned potential and then loosely by DFT, which in a few left the potential's cell as it was.", "The states at the Fermi level are averaged over about 0.1 eV.", "The formation energy is relative to fcc Sr (ferromagnetic in r²SCAN, unlike the real metal; the moments lower that metal by about 8 meV per Sr atom), fcc Ac and hcp Zn.", "Our list of phases has no other structure of this formula, so none was compared.", "The relaxed crystal is itself among the listed phases, one from the Materials Project.", "Actinium has no stable isotope, so this crystal is radioactive."], "structure": {"cell": {"a": 7.78}, "sites": [["Sr", "4a", 0, 0, 0], ["Ac", "4b", 0.5, 0.5, 0.5], ["Zn", "8c", 0.25, 0.25, 0.25]], "relaxed_in": "r²SCAN", "before_relaxation": {"source": "a calculated one from the Materials Project", "space_group": "Fm-3m", "cell": {"a": 7.782}, "sites": [["Sr", "4a", 0, 0, 0], ["Ac", "4b", 0.5, 0.5, 0.5], ["Zn", "8c", 0.25, 0.25, 0.25]]}}, "values": {"formation_energy_eV_per_atom": -0.236, "energy_above_hull_meV_per_atom": 11, "cohesive_energy_eV_per_atom": 2.3, "band_gap_eV": 0.0, "states_at_fermi_level_per_eV_per_atom": 0.56, "unenhanced_sommerfeld_coefficient_mJ_per_K2_per_mol_of_atoms": 1.32, "density_g_per_cm3": 6.28, "volume_Å3_per_atom": 29.43, "magnetic_order": "none", "formation_energy_with_spin_orbit_eV_per_atom": -0.236, "band_gap_with_spin_orbit_eV": 0.0, "states_at_fermi_level_with_spin_orbit_per_eV_per_atom": 0.56, "dimensions_of_bonding": 3, "is_polar": false, "nearest_neighbours_Å": {"Ac–Zn": 3.37, "Sr–Zn": 3.37}, "neighbours": {"Sr": "8 Zn at 3.37 Å and 6 Ac at 3.89 Å", "Ac": "8 Zn at 3.37 Å and 6 Sr at 3.89 Å", "Zn": "4 Ac at 3.37 Å and 4 Sr at 3.37 Å"}, "shortest_distances_of_other_pairs_Å": {"Zn–Zn": 3.89}, "lowest_mixture_of_other_formulas": [{"formula": "AcZn2", "space_group": "Imma", "share_of_atoms": 0.75, "formation_energy_eV_per_atom": -0.329, "structure_is_by_analogy": true}, {"formula": "Sr", "share_of_atoms": 0.25}], "energy_above_that_mixture_meV_per_atom": 11}, "notes_on_the_results": {"notes": ["No lower state came from starting with parallel or opposed spins."]}, "run_times": {"relaxation_and_ground_state": ["The learned potential PET-MAD, first guess at the structure, which DFT may not use (4 atoms): 11 s on 4 vCPUs (Intel Xeon).", "r²SCAN single point, 11 runs: from 3 s (4 atoms, 7×7×7 k-mesh, light settings) to 55 s (8 atoms, 216 k-points, spin-polarised, light settings) on 4 vCPUs, summing to 3.8 min.", "r²SCAN relaxation, 2 runs (4 atoms, 3 steps): 11 s (7×7×7 k-mesh) and 23 s (12×12×12 k-mesh) on 4 vCPUs (AMD EPYC).", "r²SCAN single point with band energies (4 atoms, 7×7×7 k-mesh, bands at 72 k-points): 7 s on 4 vCPUs (Intel Xeon 6975P-C).", "r²SCAN single point with density of states (4 atoms, 11×11×11 k-mesh): 14 s on 4 vCPUs (Intel Xeon 6975P-C).", "r²SCAN+SOC single point with density of states (4 atoms, 11×11×11 k-mesh): 1.8 min on 4 vCPUs (Intel Xeon Platinum 8488C).", "Together these used 26 vCPU-minutes."]}}